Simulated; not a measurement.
{"series": "Core levels after a step on hydroxylated wurtzite ZnO(0001), with 5.6 bridging OH per nm²: first a precursor of In binds at O–H and loses Me as CH₄; and in this step H₂O replaces the grafted group's Me with OH, releasing CH₄", "what_changes": "the rest of the precursor", "about": "These values are gathered from the members' own records, and the series may have further members that aren't given here. A pair of members is compared in the methods that have both. The methods disagree on it if two put it in opposite orders, each by more than any stated margin, and it's otherwise too close to tell if one is within that margin. Signs are counted likewise. A percentage is null where the mean size is within the margin. Agreement between methods doesn't show that they're right.", "quantities": [{"quantity": "In 3d5/2 binding energy from the clean face's vacuum level, in eV", "methods_and_checks": ["Plane-wave PAW DFT in VASP 6.6.1, as the difference of total energies with and without a core hole, corrected on a surface for the hole's periodic images. Each functional takes the same structure, which r²SCAN+rVV10 in our DFT code relaxed, mostly from a learned potential's proposal. Each element's binding energies are tied to one measured line, so the functionals' agreement on their size shows little, and it's their changes between members that test them. The runs have a frozen core, and on our test molecules r²SCAN's 2p shifts of Al, Si, P and S were on average 6 to 7% larger than all-electron PySCF's, by up to 0.6 eV, and some metals' were off by as large a share or more. A small shift whose initial- and final-state parts nearly cancel can be off by a larger one. A member with unlike atoms of an element gives the sort that its note names. Unless the quantity names an element, that atom can be of another element from one member to the next, as the one that binds comes first. Outside metals each face has its own zero, its vacuum level, so a change of binding energy between faces includes that of their potentials, and spectra wouldn't show it as it stands. Members can differ in their site and coverage, and their own records have the known errors."], "members": [{"member": "InMe₂(dmp)", "note": "3d5/2 of In in C5H13InNO, bonded to C and O, and to 2 O of the surface; its own record has a doubt; its sort is unchecked against measurements", "r²SCAN": 447.42, "HSE06": 447.43, "PBEsol": 447.39}, {"member": "InMe₃", "note": "3d5/2 of In in CH4InO, bonded to O and C, and to 2 O of the surface; its own record has a doubt; its sort is unchecked against measurements", "r²SCAN": 447.83, "HSE06": 447.88, "PBEsol": 447.8}], "agreement": {"margin": 0.1, "all methods": {"on_each_member's_sign": {"agree": 2, "disagree": 0}, "on_each_pair's_order": {"agree": 1, "disagree": 0}}, "HSE06 against r²SCAN": {"on_each_member's_sign": {"agree": 2, "disagree": 0}, "on_each_pair's_order": {"agree": 1, "disagree": 0}, "mean_difference": 0.03, "mean_absolute_difference_as_percent_of_the_mean_size": 0.0, "mean_absolute_difference_in_changes_between_members_as_percent_of_their_mean_size": 9.8}, "PBEsol against r²SCAN": {"on_each_member's_sign": {"agree": 2, "disagree": 0}, "on_each_pair's_order": {"agree": 1, "disagree": 0}, "mean_difference": -0.03, "mean_absolute_difference_as_percent_of_the_mean_size": 0.0, "mean_absolute_difference_in_changes_between_members_as_percent_of_their_mean_size": 0.0}}}, {"quantity": "O 1s binding energy from the clean face's vacuum level, in eV", "methods_and_checks": ["Plane-wave PAW DFT in VASP 6.6.1, as the difference of total energies with and without a core hole, corrected on a surface for the hole's periodic images. Each functional takes the same structure, which r²SCAN+rVV10 in our DFT code relaxed, mostly from a learned potential's proposal. Each element's binding energies are tied to one measured line, so the functionals' agreement on their size shows little, and it's their changes between members that test them. The runs have a frozen core, and on our test molecules r²SCAN's 2p shifts of Al, Si, P and S were on average 6 to 7% larger than all-electron PySCF's, by up to 0.6 eV, and some metals' were off by as large a share or more. A small shift whose initial- and final-state parts nearly cancel can be off by a larger one. A member with unlike atoms of an element gives the sort that its note names. Unless the quantity names an element, that atom can be of another element from one member to the next, as the one that binds comes first. Outside metals each face has its own zero, its vacuum level, so a change of binding energy between faces includes that of their potentials, and spectra wouldn't show it as it stands. Members can differ in their site and coverage, and their own records have the known errors."], "members": [{"member": "InMe₂(dmp)", "note": "1s of O in C5H13InNO, bonded to H and In, and to Zn of the surface; its own record has a doubt; its sort is unchecked against measurements", "r²SCAN": 534.07, "HSE06": 533.97, "PBEsol": 534.14}, {"member": "InMe₃", "note": "1s of O in CH4InO, bonded to H and In, and to Zn of the surface; its own record has a doubt; its sort is unchecked against measurements", "r²SCAN": 534.72, "HSE06": 534.69, "PBEsol": 534.72}], "agreement": {"margin": 0.1, "all methods": {"on_each_member's_sign": {"agree": 2, "disagree": 0}, "on_each_pair's_order": {"agree": 1, "disagree": 0}}, "HSE06 against r²SCAN": {"on_each_member's_sign": {"agree": 2, "disagree": 0}, "on_each_pair's_order": {"agree": 1, "disagree": 0}, "mean_difference": -0.065, "mean_absolute_difference_as_percent_of_the_mean_size": 0.0, "mean_absolute_difference_in_changes_between_members_as_percent_of_their_mean_size": 10.8}, "PBEsol against r²SCAN": {"on_each_member's_sign": {"agree": 2, "disagree": 0}, "on_each_pair's_order": {"agree": 1, "disagree": 0}, "mean_difference": 0.035, "mean_absolute_difference_as_percent_of_the_mean_size": 0.0, "mean_absolute_difference_in_changes_between_members_as_percent_of_their_mean_size": 10.8}}}, {"quantity": "C 1s binding energy from the clean face's vacuum level, in eV", "methods_and_checks": ["Plane-wave PAW DFT in VASP 6.6.1, as the difference of total energies with and without a core hole, corrected on a surface for the hole's periodic images. Each functional takes the same structure, which r²SCAN+rVV10 in our DFT code relaxed, mostly from a learned potential's proposal. Each element's binding energies are tied to one measured line, so the functionals' agreement on their size shows little, and it's their changes between members that test them. The runs have a frozen core, and on our test molecules r²SCAN's 2p shifts of Al, Si, P and S were on average 6 to 7% larger than all-electron PySCF's, by up to 0.6 eV, and some metals' were off by as large a share or more. A small shift whose initial- and final-state parts nearly cancel can be off by a larger one. A member with unlike atoms of an element gives the sort that its note names. Unless the quantity names an element, that atom can be of another element from one member to the next, as the one that binds comes first. Outside metals each face has its own zero, its vacuum level, so a change of binding energy between faces includes that of their potentials, and spectra wouldn't show it as it stands. Members can differ in their site and coverage, and their own records have the known errors."], "members": [{"member": "InMe₂(dmp)", "note": "1s of C in C5H13InNO, bonded to 3 H and N; its own record has a doubt; its sort is unchecked against measurements", "r²SCAN": 289.31, "HSE06": 289.35, "PBEsol": 289.26}, {"member": "InMe₃", "note": "1s of C in CH4InO, bonded to 3 H and In; its own record has a doubt; its sort is unchecked against measurements", "r²SCAN": 287.69, "HSE06": 287.79, "PBEsol": 287.78}], "agreement": {"margin": 0.1, "all methods": {"on_each_member's_sign": {"agree": 2, "disagree": 0}, "on_each_pair's_order": {"agree": 1, "disagree": 0}}, "HSE06 against r²SCAN": {"on_each_member's_sign": {"agree": 2, "disagree": 0}, "on_each_pair's_order": {"agree": 1, "disagree": 0}, "mean_difference": 0.07, "mean_absolute_difference_as_percent_of_the_mean_size": 0.0, "mean_absolute_difference_in_changes_between_members_as_percent_of_their_mean_size": 3.7}, "PBEsol against r²SCAN": {"on_each_member's_sign": {"agree": 2, "disagree": 0}, "on_each_pair's_order": {"agree": 1, "disagree": 0}, "mean_difference": 0.02, "mean_absolute_difference_as_percent_of_the_mean_size": 0.0, "mean_absolute_difference_in_changes_between_members_as_percent_of_their_mean_size": 8.6}}}, {"quantity": "shift from the substrate's own line, of a surface atom that the species has changed, in eV", "methods_and_checks": ["Plane-wave PAW DFT in VASP 6.6.1, as the difference of total energies with and without a core hole, corrected on a surface for the hole's periodic images. Each functional takes the same structure, which r²SCAN+rVV10 in our DFT code relaxed, mostly from a learned potential's proposal. Each element's binding energies are tied to one measured line, so the functionals' agreement on their size shows little, and it's their changes between members that test them. The runs have a frozen core, and on our test molecules r²SCAN's 2p shifts of Al, Si, P and S were on average 6 to 7% larger than all-electron PySCF's, by up to 0.6 eV, and some metals' were off by as large a share or more. A small shift whose initial- and final-state parts nearly cancel can be off by a larger one. A member with unlike atoms of an element gives the sort that its note names. Unless the quantity names an element, that atom can be of another element from one member to the next, as the one that binds comes first. Outside metals each face has its own zero, its vacuum level, so a change of binding energy between faces includes that of their potentials, and spectra wouldn't show it as it stands. Members can differ in their site and coverage, and their own records have the known errors."], "members": [{"member": "InMe₂(dmp)", "note": "1s of surface O bonded to 2 Zn, and to In of the species; its own record has a doubt; its sort is unchecked against measurements. Its polar slab has a field that, by a PBEsol test of one ending, lowers the top's lines against the substrate's own by roughly 0.2 eV, which can be most of a shift.", "r²SCAN": -0.88, "HSE06": -0.84, "PBEsol": -0.88}, {"member": "InMe₃", "note": "1s of surface O bonded to 2 Zn, and to In of the species; its own record has a doubt; its sort is unchecked against measurements. Its polar slab has a field that, by a PBEsol test of one ending, lowers the top's lines against the substrate's own by roughly 0.2 eV, which can be most of a shift.", "r²SCAN": -0.88, "HSE06": -0.81, "PBEsol": -0.89}], "agreement": {"margin": 0.1, "all methods": {"on_each_member's_sign": {"agree": 2, "disagree": 0}, "on_each_pair's_order": {"agree": 0, "disagree": 0, "too_close_to_tell": 1}}, "HSE06 against r²SCAN": {"on_each_member's_sign": {"agree": 2, "disagree": 0}, "on_each_pair's_order": {"agree": 0, "disagree": 0, "too_close_to_tell": 1}, "mean_difference": 0.055, "mean_absolute_difference_as_percent_of_the_mean_size": 6.2, "mean_absolute_difference_in_changes_between_members_as_percent_of_their_mean_size": null}, "PBEsol against r²SCAN": {"on_each_member's_sign": {"agree": 2, "disagree": 0}, "on_each_pair's_order": {"agree": 0, "disagree": 0, "too_close_to_tell": 1}, "mean_difference": -0.005, "mean_absolute_difference_as_percent_of_the_mean_size": 0.6, "mean_absolute_difference_in_changes_between_members_as_percent_of_their_mean_size": null}}}]}